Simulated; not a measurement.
{"formula": "Gd3CdAlS7", "space_group": "P6_3", "property": "surface energy and band edges", "of": {"face": "(1 0 -1 1)", "terminations": ["half a plane of S, with S at 0.17 Å and S at 0.90 Å beneath it as cut", "half a plane of S, with Gd at 0.34 Å beneath it as cut"]}, "method": {"name": "r²SCAN on a slab", "program": "dft"}, "notes": ["The cut leaves half of one plane on each side, and a face that ends in a whole plane can have very different values.", "The slab's two sides differ, so its energy and stress are their means, and any pair of numbers is in the order of the terminations.", "The slab is bare and stoichiometric. A learned potential (PET-OMat, with Tb for Gd) chose its cut.", "The remaining notes are on the crystal's structure and ground state.", "The gap in r²SCAN is typically 20 to 30% too narrow, by our tests.", "r²SCAN can choose the wrong magnetic order, or give one to a crystal that really has none."], "caution": "Some of these results are doubtful; see the notes after them.", "values": {"mean_surface_energy_J_per_m2": null, "ionisation_energy_eV": null, "electron_affinity_eV": null}, "structure": {"cell": {"a": 9.806, "c": 6.263}, "sites": [["Gd", "6c", 0.1525, 0.3818, 0], ["Cd", "2a", 0, 0, 0.316], ["Al", "2b", "1/3", "2/3", 0.4234], ["S", "2b", "1/3", "2/3", 0.7835], ["S", "6c", 0.0957, 0.5734, 0.2683], ["S", "6c", 0.1104, 0.2556, 0.5837]], "relaxed_in": "r²SCAN", "starting_structure": "a calculated one from the Materials Project", "slab": {"atoms": 96, "thickness_A": 20.2, "surface_cell": {"a": 9.81, "b": 11.64, "gamma": 65.1}}}, "ground_state": {"method": "r²SCAN", "program": "dft", "energy_above_hull_meV_per_atom": 46, "magnetic_order": "antiferromagnetic", "kind_of_order_is_decided_in_this_method": false}, "notes_on_the_results": {"notes": ["As cut, the slab has an electric field inside, from a polar cut or from charge that passes between its sides, and it wasn't relaxed. Another termination of this face needn't have one. Such a field tilts a slab's levels, and makes its energy depend on its thickness. So its figures are unreliable, and none is given as a value.", "The cut breaks 9.7 Gd–S (2.78 to 3.05 Å), 2.9 Cd–S (2.75 Å) and 1.0 Al–S (2.26 Å) bonds per nm², besides 1.9 Gd–Cd (3.46 Å) and 1.0 Cd–Cd (3.13 Å) contacts, for the two new faces together.", "The remaining notes are on the crystal's structure and ground state.", "The magnetic order is undecided, since the lowest states are too close to rank with confidence."], "on_the_method": {"known_error": "None applies, since it gives no value."}}, "run_times": {"this_property": ["The learned potential PET-OMat, first guess at the structure, which DFT may not use (24 atoms): 8 s on 4 vCPUs (AMD EPYC).", "The learned potential PET-OMat, screening and relaxations of candidate slabs, 6 runs: from 58 s (at most 96 atoms, 1 face) to 4.9 min (at most 96 atoms, 13 faces) on 16 vCPUs, summing to 18 min.", "r²SCAN single point, 19 runs (spin-polarised): from 15 s (24 atoms, 30 k-points) to 6.7 min (120 atoms, 8 k-points, cell with vacuum) on 16 vCPUs, summing to 59 min.", "r²SCAN single point, 2 runs (24 atoms, spin-polarised): 60 s (42 k-points) and 63 s (36 k-points) on 4 vCPUs.", "r²SCAN single point, 3 runs (spin-polarised, cell with vacuum): from 12 min to 18 min (both of those: 96 atoms, 30 k-points) on 32 vCPUs (Intel Xeon), summing to 48 min.", "r²SCAN single point (48 atoms, 12 k-points, spin-polarised, cell with vacuum): 5 s on one H100 GPU.", "r²SCAN relaxation in a fixed cell (48 atoms, 6 k-points, spin-polarised, cell with vacuum, 5 steps): 6 s on one H100 GPU.", "r²SCAN relaxation in a fixed cell, 7 runs (spin-polarised, cell with vacuum): from 68 s (72 atoms, 3 k-points, 5 steps) to 11 min (96 atoms, 4 k-points, 7 steps) on 16 vCPUs, summing to 37 min.", "r²SCAN single point with band energies, 5 runs (spin-polarised): from 48 s (24 atoms, 36 k-points, bands at 1 k-point) to 26 min (120 atoms, 8 k-points, bands at 17 k-points, cell with vacuum) on 16 vCPUs (Intel Xeon), summing to 65 min.", "HSE06 single point with band energies (24 atoms, 16 k-points, bands at 4 k-points, spin-polarised): 1.8 min on 32 vCPUs (AMD EPYC).", "HSE06 single point, 2 runs (spin-polarised, cell with vacuum): 4.9 min (48 atoms, 4 k-points) and 6.4 min (72 atoms, 2 k-points) on 16 vCPUs (Intel Xeon).", "Together these used 77 vCPU-hours and 11 s of an H100.", "These runs were for 7 cuts of its faces together."]}}